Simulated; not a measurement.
{"material": "amorphous Si₀.₉Ge₀.₁O₂ on InGaAs₂", "family": "amorphous insulators on silicon, germanium and other cubic channels", "design": {"channel": "InGaAs2", "host": "Si", "guest": "Ge", "share": 0.1, "nitrogen": 0}, "what": "one periodic stack of amorphous Si₀.₉Ge₀.₁O₂ and InGaAs₂(001), with two interfaces", "formula": "Ga24In24As40Ge5O118Si48", "method": "A stack is periodic, with two abrupt interfaces on InGaAs₂(001), and has no native oxide, interlayer, hydrogen or fixed charge. Both of the channel's faces end in Ga and In. The insulator has just enough extra anions to take the electrons of the faces' cut bonds. The channel is an unstrained, ordered cell of eight atoms, and not a random alloy. The insulator was melted and quenched between the faces by the learned potential PET-MAD, with every mass set to 25 u, under restraints that keep the channel whole, its back bonds free of anions, the anions apart and the film unpolarised. Then r²SCAN relaxed it for up to about eight steps at one k-point, with the channel's inner planes held, and lined up the two sides by the potentials at their atoms. The insulator's edges are medians over 6 cells of the glass alone, which PET-MAD quenched and r²SCAN relaxed. They are from PBE0 with 1/ε∞ of exact exchange, in one snapshot of PET-MAD's zero-point and 300 K vibrations. The channel's edges are HSE06's at r²SCAN's lattice, with the valence edge raised as spin–orbit coupling raises r²SCAN's. The code is our DFT code, but for the channel's lattice and spin–orbit shift and the glass's ε∞, which are VASP's.", "check_against_measurements": {"summary": "This method failed its check, against internal photoemission from one group on 12 channels and photoemission from seven groups on silicon. Between channels, a change in the insulator's conduction edge over the channel's valence edge was 0.68 eV off (root mean square), where 0.5 was allowed and predicting no change gives 0.70. A change of insulator was 0.69 eV off for electrons, against 0.64, and 0.87 for holes, against 0.92. Without silica, both were about twice as far off as predicting no change. Against internal photoemission, the conduction edges of insulators other than silica lay 0.5 eV too low on silicon, on average, and 0.5 eV too high on germanium. Barriers for holes were 0.7 eV too high on average, and Al₂O₃'s and HfO₂'s on silicon 0.9 to 2.3 eV too high. Nine of the alloy channels weren't compared, SiGe among them. The channel's gap, which the barrier for electrons subtracts, is unchecked, as are the density, the permittivity and the bonds.", "properties": {}}, "caveats": ["The potential feels no long-range field, and it sets where the ions near the interface end up, and so the interface's dipole. Melting eight pairs again in r²SCAN moved their mean barriers by up to 0.7 eV, and the standard errors leave that out.", "A stack has a gap if r²SCAN gives it over 0.3 eV at its one k-point. The others are averaged in, and the mean is unsound if they are the majority.", "By our own rule, a cell is partly crystallised if its cations' strongest Bragg peak is over half a perfect crystal's. Glassy ones have 0.15 to 0.4 of it, and some lie between.", "The hybrid's gaps of these glasses can miss those of real films by about 2 eV either way. Silica's is 9.9 eV against a measured 8.9 (Afanas'ev and Stesmans, 2000)."], "this_stack": {"electron_barrier_ev": 4.587, "hole_barrier_ev": 4.136, "r2scan_gap_at_one_k_point_ev": 1.51}, "mean_of_all_stacks": {"electron_barrier_ev": 4.297, "hole_barrier_ev": 4.426, "percent_with_a_gap": 50.0}, "partly_crystallised": false, "strongest_bragg_peak_of_the_cations": 0.16, "mean_atom_of_the_channel_faces": {"bonds_to_insulator_anions": 2.125, "bonds_to_insulator_cations": 0.0, "bonds_along_the_face": 0.0, "share_with_under_four_bonds": 0.125}, "largest_force_left_ev_angstrom": 0.095, "quench_ps": 13.8, "structure_from_learned_potential": {"lattice_angstrom": [[11.782, 0.0, 0.0], [0.0, 11.782, 0.0], [0.0, 0.0, 33.754]], "sites_fractional": [["Ga", 0.9774, 0.965, 0.4231], ["In", 0.2627, 0.2498, 0.4423], ["Ga", 0.9996, 0.5109, 0.4394], ["In", 0.3069, 0.7882, 0.4344], ["Ga", 0.5137, 0.0129, 0.4219], ["In", 0.7321, 0.2214, 0.4342], ["Ga", 0.5033, 0.4803, 0.438], ["In", 0.7623, 0.7833, 0.4391], ["As", 0.1202, 0.3798, 0.3974], ["As", 0.3838, 0.1404, 0.3885], ["As", 0.1307, 0.8663, 0.391], ["As", 0.4021, 0.6262, 0.3948], ["As", 0.6164, 0.3662, 0.3916], ["As", 0.8937, 0.1309, 0.3915], ["As", 0.6317, 0.8804, 0.3851], ["As", 0.8802, 0.6332, 0.3968], ["Ga", 0.0068, 0.2601, 0.3493], ["In", 0.2517, 0.0051, 0.3478], ["Ga", 0.0017, 0.7473, 0.3491], ["In", 0.2523, 0.5062, 0.3515], ["Ga", 0.5026, 0.2531, 0.3459], ["In", 0.7614, 0.0111, 0.3455], ["Ga", 0.5074, 0.7533, 0.3478], ["In", 0.7523, 0.5025, 0.3506], ["As", 0.1151, 0.125, 0.3054], ["As", 0.385, 0.375, 0.3054], ["As", 0.1151, 0.625, 0.3054], ["As", 0.385, 0.875, 0.3054], ["As", 0.6151, 0.125, 0.3054], ["As", 0.885, 0.375, 0.3054], ["As", 0.6151, 0.625, 0.3054], ["As", 0.885, 0.875, 0.3054], ["Ga", 0.0, 0.0, 0.2618], ["In", 0.25, 0.25, 0.2618], ["Ga", 0.0, 0.5, 0.2618], ["In", 0.25, 0.75, 0.2618], ["Ga", 0.5, 0.0, 0.2618], ["In", 0.75, 0.25, 0.2618], ["Ga", 0.5, 0.5, 0.2618], ["In", 0.75, 0.75, 0.2618], ["As", 0.1151, 0.375, 0.2181], ["As", 0.385, 0.125, 0.2181], ["As", 0.1151, 0.875, 0.2181], ["As", 0.385, 0.625, 0.2181], ["As", 0.6151, 0.375, 0.2181], ["As", 0.885, 0.125, 0.2181], ["As", 0.6151, 0.875, 0.2181], ["As", 0.885, 0.625, 0.2181], ["Ga", 0.0, 0.25, 0.1745], ["In", 0.25, 0.0, 0.1745], ["Ga", 0.0, 0.75, 0.1745], ["In", 0.25, 0.5, 0.1745], ["Ga", 0.5, 0.25, 0.1745], ["In", 0.75, 0.0, 0.1745], ["Ga", 0.5, 0.75, 0.1745], ["In", 0.75, 0.5, 0.1745], ["As", 0.1151, 0.125, 0.1309], ["As", 0.385, 0.375, 0.1309], ["As", 0.1151, 0.625, 0.1309], ["As", 0.385, 0.875, 0.1309], ["As", 0.6151, 0.125, 0.1309], ["As", 0.885, 0.375, 0.1309], ["As", 0.6151, 0.625, 0.1309], ["As", 0.885, 0.875, 0.1309], ["Ga", 0.9937, 0.0046, 0.0873], ["In", 0.2397, 0.2646, 0.0901], ["Ga", 0.9936, 0.5061, 0.0868], ["In", 0.2522, 0.7496, 0.0859], ["Ga", 0.4916, 0.0099, 0.092], ["In", 0.755, 0.2477, 0.0856], ["Ga", 0.5049, 0.4992, 0.0842], ["In", 0.7557, 0.7455, 0.088], ["As", 0.1203, 0.3967, 0.0432], ["As", 0.3755, 0.1344, 0.0525], ["As", 0.1148, 0.8833, 0.0452], ["As", 0.3924, 0.6363, 0.0374], ["As", 0.6327, 0.3829, 0.04], ["As", 0.8784, 0.1151, 0.0398], ["As", 0.6263, 0.8966, 0.0549], ["As", 0.8811, 0.6261, 0.039], ["Ga", 0.0221, 0.2416, 0.0104], ["In", 0.2377, 0.0261, 0.0047], ["Ga", 0.0032, 0.7605, 0.0019], ["In", 0.2327, 0.5379, 0.9942], ["Ga", 0.5137, 0.2327, 0.0116], ["In", 0.7305, 0.9724, 0.9916], ["Ga", 0.4979, 0.8076, 0.01], ["In", 0.7415, 0.522, 0.9869], ["O", 0.9155, 0.4573, 0.7465], ["O", 0.6988, 0.3918, 0.5324], ["O", 0.9258, 0.4671, 0.5602], ["Si", 0.2111, 0.1188, 0.6865], ["O", 0.0738, 0.3011, 0.5563], ["O", 0.6526, 0.6122, 0.9466], ["Si", 0.4006, 0.8388, 0.9073], ["O", 0.5794, 0.7921, 0.6626], ["O", 0.5174, 0.3889, 0.8307], ["Ge", 0.5335, 0.4972, 0.6612], ["O", 0.3154, 0.9572, 0.5345], ["O", 0.9955, 0.6668, 0.8531], ["O", 0.9007, 0.1166, 0.9091], ["O", 0.7006, 0.9646, 0.8425], ["O", 0.3152, 0.65, 0.7454], ["O", 0.4449, 0.1341, 0.5153], ["O", 0.4683, 0.2707, 0.9006], ["Si", 0.2729, 0.5047, 0.6356], ["O", 0.148, 0.2994, 0.4837], ["O", 0.8597, 0.2631, 0.7852], ["Si", 0.7318, 0.2562, 0.7697], ["Si", 0.1818, 0.2798, 0.5293], ["Si", 0.246, 0.6124, 0.5544], ["O", 0.7396, 0.5837, 0.7394], ["O", 0.5047, 0.1858, 0.7001], ["Si", 0.9874, 0.5708, 0.537], ["O", 0.2603, 0.3, 0.9275], ["O", 0.0462, 0.9842, 0.9396], ["O", 0.7144, 0.2316, 0.7229], ["O", 0.3609, 0.1171, 0.9505], ["O", 0.9284, 0.3336, 0.8861], ["O", 0.6408, 0.9803, 0.6938], ["Si", 0.7979, 0.4907, 0.7681], ["O", 0.9754, 0.5561, 0.4891], ["Si", 0.6112, 0.6317, 0.7385], ["Si", 0.0027, 0.0115, 0.7228], ["Si", 0.1731, 0.7418, 0.9292], ["O", 0.477, 0.7307, 0.9202], ["O", 0.9335, 0.6896, 0.554], ["O", 0.2087, 0.6652, 0.8909], ["Si", 0.6469, 0.0908, 0.8374], ["Si", 0.2917, 0.7858, 0.7456], ["O", 0.2764, 0.0219, 0.6602], ["O", 0.5434, 0.5784, 0.7768], ["O", 0.7958, 0.8305, 0.6837], ["Si", 0.4224, 0.338, 0.861], ["O", 0.1702, 0.8445, 0.8358], ["O", 0.5831, 0.9592, 0.5153], ["Si", 0.3932, 0.1221, 0.8184], ["O", 0.88, 0.9021, 0.4553], ["O", 0.6589, 0.1718, 0.6494], ["O", 0.2304, 0.1554, 0.5402], ["Si", 0.0877, 0.3283, 0.6499], ["O", 0.5902, 0.5571, 0.6188], ["Si", 0.4144, 0.2211, 0.7336], ["O", 0.0368, 0.223, 0.8251], ["O", 0.1189, 0.5677, 0.5493], ["O", 0.7183, 0.0302, 0.9363], ["O", 0.9244, 0.8466, 0.6182], ["O", 0.3447, 0.442, 0.8771], ["O", 0.2928, 0.2055, 0.7113], ["O", 0.3857, 0.4033, 0.4664], ["O", 0.39, 0.465, 0.6567], ["Si", 0.3072, 0.8244, 0.524], ["O", 0.5585, 0.0963, 0.9831], ["O", 0.7004, 0.3916, 0.7744], ["O", 0.0301, 0.7051, 0.6982], ["O", 0.6145, 0.8208, 0.9711], ["O", 0.4902, 0.4509, 0.5353], ["O", 0.0676, 0.2965, 0.7545], ["O", 0.4323, 0.3172, 0.9766], ["Si", 0.7587, 0.2706, 0.5265], ["O", 0.4381, 0.7803, 0.5169], ["O", 0.8522, 0.2572, 0.5613], ["O", 0.5102, 0.0809, 0.8391], ["O", 0.5714, 0.7679, 0.5891], ["Si", 0.9597, 0.8839, 0.9267], ["O", 0.1326, 0.3911, 0.8706], ["Si", 0.1052, 0.6952, 0.658], ["Ge", 0.1373, 0.7024, 0.8474], ["O", 0.1288, 0.1998, 0.6603], ["O", 0.9654, 0.0986, 0.7575], ["O", 0.964, 0.6907, 0.772], ["O", 0.2536, 0.7486, 0.5593], ["O", 0.8736, 0.8939, 0.8899], ["O", 0.2787, 0.8324, 0.9317], ["O", 0.1064, 0.1828, 0.8943], ["Si", 0.8634, 0.9179, 0.6536], ["O", 0.3507, 0.2418, 0.8368], ["O", 0.2883, 0.3638, 0.5389], ["Si", 0.6501, 0.6531, 0.5916], ["O", 0.1401, 0.507, 0.7478], ["O", 0.1391, 0.6962, 0.9744], ["O", 0.6367, 0.7681, 0.4791], ["Si", 0.0427, 0.4189, 0.7346], ["O", 0.9429, 0.0052, 0.679], ["Si", 0.8779, 0.341, 0.931], ["O", 0.8997, 0.8396, 0.9684], ["Si", 0.9097, 0.7176, 0.601], ["O", 0.3324, 0.8442, 0.7048], ["O", 0.6693, 0.16, 0.796], ["O", 0.3138, 0.5714, 0.5145], ["Si", 0.622, 0.2471, 0.6873], ["Si", 0.9862, 0.2164, 0.7808], ["O", 0.612, 0.377, 0.673], ["Si", 0.9553, 0.3389, 0.575], ["Si", 0.3151, 0.0802, 0.5134], ["Ge", 0.8928, 0.673, 0.8166], ["O", 0.0143, 0.6546, 0.6244], ["O", 0.6009, 0.1067, 0.4576], ["O", 0.049, 0.4016, 0.6877], ["O", 0.2764, 0.0854, 0.4677], ["Ge", 0.0334, 0.1323, 0.9349], ["O", 0.4724, 0.9533, 0.9193], ["O", 0.862, 0.4633, 0.9493], ["O", 0.542, 0.591, 0.7002], ["O", 0.6798, 0.7894, 0.8952], ["O", 0.3826, 0.8438, 0.6287], ["O", 0.1355, 0.0407, 0.7163], ["O", 0.2042, 0.6, 0.661], ["O", 0.0528, 0.7899, 0.9143], ["Si", 0.6529, 0.0359, 0.6486], ["O", 0.4122, 0.1377, 0.7714], ["O", 0.6278, 0.7707, 0.7361], ["O", 0.6561, 0.6036, 0.5469], ["O", 0.4033, 0.9302, 0.9914], ["O", 0.9682, 0.8906, 0.7412], ["O", 0.8161, 0.2658, 0.4832], ["O", 0.7007, 0.1634, 0.8731], ["Si", 0.7609, 0.8585, 0.8648], ["Si", 0.2308, 0.4164, 0.9033], ["Si", 0.2983, 0.8895, 0.8261], ["O", 0.9758, 0.3275, 0.622], ["Si", 0.7668, 0.1404, 0.9144], ["O", 0.1999, 0.5029, 0.9379], ["O", 0.6093, 0.5206, 0.4744], ["Si", 0.6621, 0.8428, 0.6965], ["O", 0.1954, 0.6212, 0.811], ["O", 0.8232, 0.5438, 0.8117], ["Si", 0.2444, 0.5599, 0.7726], ["O", 0.7959, 0.7777, 0.8279], ["O", 0.2977, 0.0265, 0.8264], ["O", 0.6646, 0.1684, 0.53], ["O", 0.169, 0.8176, 0.6513], ["O", 0.1209, 0.1444, 0.9817], ["O", 0.7721, 0.9944, 0.6302], ["O", 0.1572, 0.7984, 0.7518], ["Si", 0.3829, 0.2528, 0.9384], ["Si", 0.6148, 0.4945, 0.5216], ["O", 0.1935, 0.3943, 0.6297], ["O", 0.4545, 0.8974, 0.4543], ["O", 0.4681, 0.3446, 0.7466], ["O", 0.3482, 0.8456, 0.784], ["O", 0.7623, 0.2648, 0.9369], ["Ge", 0.4762, 0.4469, 0.7847], ["Si", 0.4607, 0.0232, 0.9603], ["Si", 0.5192, 0.8472, 0.624], ["Si", 0.535, 0.8471, 0.4925], ["Si", 0.6124, 0.734, 0.9323], ["Si", 0.5732, 0.0936, 0.5066], ["O", 0.9766, 0.2726, 0.9579], ["O", 0.7781, 0.6796, 0.6082], ["O", 0.3821, 0.8414, 0.8603], ["O", 0.2285, 0.803, 0.4858], ["Si", 0.2881, 0.8834, 0.6609], ["O", 0.5541, 0.9811, 0.6209], ["Si", 0.3694, 0.4449, 0.5135], ["O", 0.3045, 0.5582, 0.593], ["Si", 0.0283, 0.7689, 0.7405], ["Si", 0.0476, 0.2824, 0.868], ["O", 0.33, 0.4652, 0.7888]]}, "structure_after_r2scan": {"lattice_angstrom": [[11.782, 0.0, 0.0], [0.0, 11.782, 0.0], [0.0, 0.0, 33.754]], "sites_fractional": [["Ga", 0.9718, 0.9655, 0.4239], ["In", 0.2629, 0.2363, 0.4434], ["Ga", 0.9952, 0.5042, 0.4395], ["In", 0.2978, 0.7812, 0.4342], ["Ga", 0.5058, 0.0047, 0.4232], ["In", 0.7237, 0.2094, 0.4356], ["Ga", 0.4955, 0.4705, 0.4378], ["In", 0.7586, 0.7765, 0.4398], ["As", 0.1191, 0.3733, 0.3986], ["As", 0.3823, 0.1347, 0.3883], ["As", 0.1253, 0.8649, 0.3917], ["As", 0.3993, 0.6215, 0.3951], ["As", 0.6137, 0.3589, 0.3923], ["As", 0.8902, 0.1307, 0.3916], ["As", 0.6283, 0.8765, 0.386], ["As", 0.8797, 0.6301, 0.397], ["Ga", 0.0059, 0.2592, 0.3495], ["In", 0.2481, 0.001, 0.3481], ["Ga", 0.9996, 0.7457, 0.3492], ["In", 0.2491, 0.5022, 0.3522], ["Ga", 0.5002, 0.2498, 0.3459], ["In", 0.7583, 0.0079, 0.3464], ["Ga", 0.5046, 0.7504, 0.3483], ["In", 0.7494, 0.4987, 0.3514], ["As", 0.1151, 0.125, 0.3054], ["As", 0.385, 0.375, 0.3054], ["As", 0.1151, 0.625, 0.3054], ["As", 0.385, 0.875, 0.3054], ["As", 0.6151, 0.125, 0.3054], ["As", 0.885, 0.375, 0.3054], ["As", 0.6151, 0.625, 0.3054], ["As", 0.885, 0.875, 0.3054], ["Ga", 0.0, 0.0, 0.2618], ["In", 0.25, 0.25, 0.2618], ["Ga", 0.0, 0.5, 0.2618], ["In", 0.25, 0.75, 0.2618], ["Ga", 0.5, 0.0, 0.2618], ["In", 0.75, 0.25, 0.2618], ["Ga", 0.5, 0.5, 0.2618], ["In", 0.75, 0.75, 0.2618], ["As", 0.1151, 0.375, 0.2181], ["As", 0.385, 0.125, 0.2181], ["As", 0.1151, 0.875, 0.2181], ["As", 0.385, 0.625, 0.2181], ["As", 0.6151, 0.375, 0.2181], ["As", 0.885, 0.125, 0.2181], ["As", 0.6151, 0.875, 0.2181], ["As", 0.885, 0.625, 0.2181], ["Ga", 0.0, 0.25, 0.1745], ["In", 0.25, 0.0, 0.1745], ["Ga", 0.0, 0.75, 0.1745], ["In", 0.25, 0.5, 0.1745], ["Ga", 0.5, 0.25, 0.1745], ["In", 0.75, 0.0, 0.1745], ["Ga", 0.5, 0.75, 0.1745], ["In", 0.75, 0.5, 0.1745], ["As", 0.1151, 0.125, 0.1309], ["As", 0.385, 0.375, 0.1309], ["As", 0.1151, 0.625, 0.1309], ["As", 0.385, 0.875, 0.1309], ["As", 0.6151, 0.125, 0.1309], ["As", 0.885, 0.375, 0.1309], ["As", 0.6151, 0.625, 0.1309], ["As", 0.885, 0.875, 0.1309], ["Ga", 0.9944, 0.0017, 0.0869], ["In", 0.241, 0.2624, 0.0894], ["Ga", 0.9938, 0.5024, 0.0866], ["In", 0.2521, 0.7479, 0.0858], ["Ga", 0.4935, 0.0069, 0.0919], ["In", 0.7563, 0.2452, 0.0855], ["Ga", 0.5039, 0.4958, 0.0848], ["In", 0.7576, 0.7423, 0.0882], ["As", 0.1134, 0.3855, 0.0422], ["As", 0.3695, 0.1229, 0.0523], ["As", 0.109, 0.8739, 0.0444], ["As", 0.3898, 0.6279, 0.0385], ["As", 0.6237, 0.3711, 0.0402], ["As", 0.8722, 0.105, 0.0398], ["As", 0.6254, 0.89, 0.0548], ["As", 0.8739, 0.6139, 0.0391], ["Ga", 0.0153, 0.2282, 0.0094], ["In", 0.231, 0.0158, 0.0036], ["Ga", 0.9944, 0.7473, 0.0024], ["In", 0.23, 0.5256, 0.9962], ["Ga", 0.5083, 0.2161, 0.0106], ["In", 0.7262, 0.9517, 0.9895], ["Ga", 0.4942, 0.7955, 0.0115], ["In", 0.731, 0.505, 0.9876], ["O", 0.8984, 0.4276, 0.7446], ["O", 0.6916, 0.3702, 0.5292], ["O", 0.9171, 0.4509, 0.5609], ["Si", 0.1969, 0.0922, 0.6862], ["O", 0.0648, 0.2863, 0.5552], ["O", 0.6423, 0.5931, 0.9469], ["Si", 0.3871, 0.8174, 0.9084], ["O", 0.5683, 0.7637, 0.6633], ["O", 0.5048, 0.3573, 0.829], ["Ge", 0.5242, 0.4695, 0.6611], ["O", 0.3078, 0.9377, 0.5353], ["O", 0.9822, 0.6404, 0.8533], ["O", 0.889, 0.1017, 0.9055], ["O", 0.6886, 0.9403, 0.8417], ["O", 0.2989, 0.6199, 0.7456], ["O", 0.4384, 0.1163, 0.5204], ["O", 0.457, 0.2431, 0.8998], ["Si", 0.2638, 0.4788, 0.6346], ["O", 0.1378, 0.274, 0.4826], ["O", 0.8456, 0.2311, 0.7857], ["Si", 0.7187, 0.2277, 0.7691], ["Si", 0.1715, 0.2588, 0.5283], ["Si", 0.2378, 0.5923, 0.5538], ["O", 0.7241, 0.5577, 0.7397], ["O", 0.4931, 0.1568, 0.7001], ["Si", 0.9772, 0.5552, 0.5374], ["O", 0.251, 0.2804, 0.9282], ["O", 0.0298, 0.9682, 0.9385], ["O", 0.7036, 0.2025, 0.7222], ["O", 0.35, 0.0972, 0.9518], ["O", 0.918, 0.3206, 0.8861], ["O", 0.6246, 0.9529, 0.6944], ["Si", 0.7834, 0.4633, 0.7675], ["O", 0.9622, 0.5432, 0.4894], ["Si", 0.5952, 0.6044, 0.7389], ["Si", 0.9894, 0.9859, 0.7251], ["Si", 0.1595, 0.7211, 0.93], ["O", 0.4633, 0.7102, 0.9223], ["O", 0.9249, 0.6734, 0.5555], ["O", 0.1926, 0.6436, 0.892], ["Si", 0.6321, 0.0653, 0.8364], ["Si", 0.278, 0.7563, 0.7465], ["O", 0.2621, 0.9937, 0.6605], ["O", 0.5276, 0.5493, 0.7768], ["O", 0.7821, 0.8043, 0.6864], ["Si", 0.4107, 0.3098, 0.8601], ["O", 0.1558, 0.819, 0.8362], ["O", 0.5758, 0.9414, 0.515], ["Si", 0.3785, 0.0952, 0.818], ["O", 0.8713, 0.9007, 0.4543], ["O", 0.6452, 0.1427, 0.6491], ["O", 0.2183, 0.1343, 0.5403], ["Si", 0.0797, 0.3052, 0.6499], ["O", 0.5863, 0.5286, 0.6196], ["Si", 0.4015, 0.1931, 0.733], ["O", 0.0293, 0.2197, 0.8245], ["O", 0.1101, 0.5509, 0.5477], ["O", 0.7101, 0.0129, 0.9349], ["O", 0.9163, 0.8213, 0.6224], ["O", 0.3381, 0.4172, 0.8764], ["O", 0.2801, 0.1777, 0.7107], ["O", 0.38, 0.387, 0.4657], ["O", 0.3812, 0.4391, 0.6551], ["Si", 0.2996, 0.8055, 0.524], ["O", 0.551, 0.0782, 0.9821], ["O", 0.6877, 0.3629, 0.7737], ["O", 0.0206, 0.674, 0.6992], ["O", 0.6066, 0.8026, 0.9711], ["O", 0.483, 0.4299, 0.5351], ["O", 0.0485, 0.266, 0.7511], ["O", 0.4276, 0.2986, 0.9752], ["Si", 0.7526, 0.2486, 0.5272], ["O", 0.4303, 0.7626, 0.5155], ["O", 0.844, 0.2403, 0.5626], ["O", 0.4955, 0.0538, 0.8388], ["O", 0.5576, 0.7388, 0.59], ["Si", 0.9454, 0.8651, 0.9265], ["O", 0.1227, 0.38, 0.8738], ["Si", 0.0944, 0.6663, 0.6587], ["Ge", 0.1239, 0.677, 0.8477], ["O", 0.1159, 0.1752, 0.6602], ["O", 0.9608, 0.0664, 0.7629], ["O", 0.9495, 0.6631, 0.7723], ["O", 0.2484, 0.728, 0.5592], ["O", 0.8595, 0.8704, 0.8898], ["O", 0.2654, 0.8114, 0.9329], ["O", 0.0949, 0.1681, 0.8937], ["Si", 0.8494, 0.8926, 0.6565], ["O", 0.3354, 0.2141, 0.837], ["O", 0.2806, 0.3409, 0.5365], ["Si", 0.6414, 0.6277, 0.5925], ["O", 0.119, 0.4804, 0.7521], ["O", 0.1273, 0.6768, 0.9755], ["O", 0.6286, 0.7522, 0.4776], ["Si", 0.0277, 0.3926, 0.7341], ["O", 0.9227, 0.9848, 0.6824], ["Si", 0.8646, 0.3241, 0.9305], ["O", 0.8865, 0.8264, 0.9694], ["Si", 0.8999, 0.6954, 0.6027], ["O", 0.3183, 0.8169, 0.7061], ["O", 0.653, 0.1321, 0.7946], ["O", 0.3065, 0.5512, 0.5141], ["Si", 0.6101, 0.2183, 0.687], ["Si", 0.9746, 0.1919, 0.7818], ["O", 0.6005, 0.3486, 0.6732], ["Si", 0.9474, 0.3224, 0.5752], ["Si", 0.3098, 0.0622, 0.5151], ["Ge", 0.8788, 0.645, 0.8168], ["O", 0.0031, 0.6273, 0.6251], ["O", 0.5888, 0.0978, 0.4599], ["O", 0.0458, 0.3826, 0.6874], ["O", 0.2818, 0.0705, 0.4684], ["Ge", 0.0192, 0.116, 0.9334], ["O", 0.459, 0.9323, 0.9198], ["O", 0.8513, 0.4446, 0.9505], ["O", 0.5277, 0.5624, 0.7004], ["O", 0.6639, 0.7688, 0.895], ["O", 0.3698, 0.8137, 0.6302], ["O", 0.1205, 0.0156, 0.716], ["O", 0.1948, 0.5723, 0.6607], ["O", 0.0385, 0.77, 0.916], ["Si", 0.6381, 0.0068, 0.649], ["O", 0.3984, 0.1115, 0.7712], ["O", 0.6104, 0.7434, 0.737], ["O", 0.6505, 0.5799, 0.5478], ["O", 0.3966, 0.9136, 0.9927], ["O", 0.957, 0.862, 0.7413], ["O", 0.8131, 0.2366, 0.4847], ["O", 0.6852, 0.1415, 0.8714], ["Si", 0.7472, 0.8342, 0.8645], ["Si", 0.227, 0.3992, 0.9045], ["Si", 0.2844, 0.8624, 0.8265], ["O", 0.9679, 0.3082, 0.6222], ["Si", 0.7554, 0.1231, 0.9121], ["O", 0.2101, 0.4882, 0.9395], ["O", 0.6004, 0.5065, 0.4747], ["Si", 0.6475, 0.8158, 0.6979], ["O", 0.1901, 0.5947, 0.8134], ["O", 0.8111, 0.5152, 0.8111], ["Si", 0.2294, 0.5313, 0.7739], ["O", 0.7819, 0.7495, 0.8286], ["O", 0.283, 0.9993, 0.8256], ["O", 0.6584, 0.1479, 0.5326], ["O", 0.1561, 0.7898, 0.6523], ["O", 0.1097, 0.1287, 0.9805], ["O", 0.7574, 0.9632, 0.6314], ["O", 0.1439, 0.77, 0.7535], ["Si", 0.3737, 0.232, 0.9383], ["Si", 0.6074, 0.4744, 0.5213], ["O", 0.1865, 0.3671, 0.6288], ["O", 0.4474, 0.8846, 0.4538], ["O", 0.4539, 0.3175, 0.7452], ["O", 0.3357, 0.8148, 0.785], ["O", 0.7489, 0.2475, 0.9346], ["Ge", 0.4608, 0.4176, 0.7838], ["Si", 0.4522, 0.004, 0.9606], ["Si", 0.5061, 0.818, 0.6249], ["Si", 0.5271, 0.8309, 0.4915], ["Si", 0.5996, 0.7144, 0.9328], ["Si", 0.565, 0.0769, 0.5088], ["O", 0.9612, 0.2526, 0.9574], ["O", 0.768, 0.6584, 0.6093], ["O", 0.3674, 0.8176, 0.8615], ["O", 0.2196, 0.7847, 0.4861], ["Si", 0.2749, 0.8553, 0.662], ["O", 0.5396, 0.952, 0.6213], ["Si", 0.3627, 0.4252, 0.513], ["O", 0.2935, 0.534, 0.5922], ["Si", 0.0161, 0.7401, 0.741], ["Si", 0.0384, 0.2714, 0.8685], ["O", 0.3144, 0.4336, 0.7882]]}, "definitions": "The barrier for holes is the channel's valence edge less the insulator's, and that for electrons is the insulator's conduction edge less the channel's. By our own rule, the glass's valence edge passes over one filled level for every 20 anions, which in oxides usually puts it 0.2 to 0.7 eV under the highest, and with nitrogen can put it further. Its conduction edge passes over up to as many empty levels that are spread over fewer than ten atoms.", "run_times": ["r²SCAN and HSE06 on the channel's crystal in our DFT code (8 atoms): 279 s on 16 vCPUs (AMD EPYC).", "melt, quench and vibrations of the glass with PET-MAD, 6 runs (117 atoms): 914 to 1,904 s each on 4 vCPUs (AMD EPYC, Intel Xeon).", "r²SCAN relaxation of the glass in our DFT code, 6 runs (117 atoms): 102 to 720 s each on 16 vCPUs (AMD EPYC, Intel Xeon).", "levels of the glass in our DFT code, once with HSE06 and twice with dielectric-dependent PBE0, 6 runs (117 atoms): 226 to 558 s each on 16 vCPUs (AMD EPYC, Intel Xeon).", "melt and quench of the insulator on the channel with PET-MAD, 10 runs (259 atoms): 670 to 1,836 s each on 16 vCPUs (AMD EPYC, Intel Xeon).", "r²SCAN relaxation of the stack in our DFT code, 10 runs (259 atoms): 249 to 526 s each on 16 vCPUs (AMD EPYC, Intel Xeon)."]}